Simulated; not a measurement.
{"formula": "Y2FeIrGa4", "space_group": "Amm2", "property": "plasma frequency and Fermi velocity", "method": {"name": "r²SCAN", "program": "The DFT code and BoltzTraP2 26.3.1", "known_error": "In our tests on 28 metals, its plasma frequencies missed the measured ones by 13% in the median and were mostly too high, most of all in the magnets Fe and FeSn, at 1.7 and 2.6 times the measured."}, "notes": ["BoltzTraP2 interpolated the bands from 2320 irreducible k-points. The sums over the Fermi surface are at 300 K, without spin–orbit coupling. The plasma frequency is Drude's, unscreened. All electrons are taken to have one mean free path λ, which isn't calculated. Correlations that make electrons heavier are left out.", "These are the figures of the magnetic order that is given, and can change much with that order.", "The remaining notes are on the crystal's structure and ground state.", "r²SCAN puts the magnetic metals Cr, Fe and Co too low in energy beside many of their compounds, so one that has been made can seem unstable, most of all where that element is among its competing phases.", "r²SCAN can give a metal moments that are too large, or that the real one lacks, and can choose the wrong order."], "structure": {"cell": {"a": 6.619, "b": 4.238, "c": 10.286}, "sites": [["Y", "2a", 0, 0, 0], ["Y", "2b", 0.5, 0, 0.1605], ["Fe", "2a", 0, 0, 0.2871], ["Ir", "2b", 0.5, 0, 0.876], ["Ga", "4c", 0.1919, 0, 0.7154], ["Ga", "4c", 0.3025, 0, 0.4455]], "relaxed_in": "r²SCAN", "starting_structure": "a calculated one from the Open Quantum Materials Database"}, "values": {"plasma_frequency_eV": 2.93, "rms_fermi_velocity_1e5_m_per_s": 3.39, "resistivity_times_mean_free_path_1e-16_ohm_m2": 21.5, "lowest_plasma_frequency_eV": 1.89, "highest_plasma_frequency_eV": 3.59, "resistivity_times_mean_free_path_along_best_axis_1e-16_ohm_m2": 14.3, "resistivity_times_mean_free_path_along_worst_axis_1e-16_ohm_m2": 49.0}, "ground_state": {"method": "r²SCAN", "program": "dft", "energy_above_hull_meV_per_atom": 94, "magnetic_order": "antiferromagnetic"}, "notes_on_the_results": {"notes": ["The plasma frequency is 3.59 eV along b, 3.06 along c and 1.89 along a, with a root mean square of 2.93. On their own k-mesh, these sums have 0.52 states per eV and atom at the Fermi level.", "The resistivity times λ is 14.3 × 10⁻¹⁶ Ω m² along b, 20.3 along c and 49.0 along a, with a harmonic mean of 21.5."]}, "run_times": {"this_property": ["r²SCAN single point with band energies, 13 runs (16 atoms, 300 k-points, spin-polarised): from 75 s (bands at 60 k-points) to 3.1 min (bands at 580 k-points) on 16 vCPUs (AMD EPYC), summing to 33 min.", "BoltzTraP2, band interpolation and Boltzmann transport, 5 runs (16 atoms, 16 bands): from 3 s (60 irreducible k-points) to 35 s (2,320 irreducible k-points) on 4 vCPUs (Intel Xeon), summing to 52 s.", "Together these used 8.8 vCPU-hours."]}}